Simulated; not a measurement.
{"material": "amorphous SiO₂/largely crystalline HfO₂ with an oxide layer of 75% Lu and 25% Gd", "family": "dipole layers between amorphous silica and largely crystalline hafnia", "design": {"dopant": "Lu", "codopant": "Gd", "share": 25}, "added_cations_1e14_per_cm2": {"Gd": 1.81, "Lu": 5.44}, "method": "Learned potentials made this structure. NEP89 quenched the two films, and PET-MAD relaxed them, and then, with every mass set to 25 u, melted the middle of the stack at 5000 K, held it at 3200 K for 4.5 ps, cooled it to 1400 K in 9 ps and then to 100 K, and relaxed it. r²SCAN in VASP at 420 eV (PAW, Γ point, dipole correction) then relaxed it for up to 12 steps, towards 0.12 eV/Å. Atoms tagged 0 stayed where the potentials put them, and those tagged 2 moved as one body. A threshold shift is the vacuum step of a blank, which is the same stack with a layer of HfO₂, less this stack's. The learned potential is poor for open 4f shells, so it melted Y in place of Gd, and only the DFT relaxation tells the two apart. There Gd is trivalent, with its 4f electrons held in the core, so their levels are left out of the gap. Our DFT code has no PAW file of Eu, Gd or Yb with 4f in the core, so VASP calculated these cells. The undoped ones are our DFT code's.", "check_against_measurements": "This method missed its check: for six elements, differences between mean shifts were 0.32 V off, where 0.25 was allowed and predicting no change gives 0.44. That supports a large change's direction, and not its size. The other quantities are unchecked. Measured with Gd alone, in other stacks: about −0.35 V from a cap of unknown dose, though +0.11 V without the gate's silicon overlayer (Caraveo-Frescas et al., Applied Physics Letters, 2012). No measured shift was compared for Lu.", "limits": "There is no silicon channel, gate metal or fixed charge, and the layer was put at the interface by hand. The potentials have no explicit long-range electrostatics. PET-MAD's energies favour large dipoles more than r²SCAN's do, so it probably exaggerates differences between layers. The slab's free faces can set its gap. The melt's height is fixed by an assumed volume for each oxide, which the added thickness mostly repeats.", "note": "This is one small glass. Its step scatters from glass to glass by 0.6 to 1.2 V, depending on the layer, so only the mean of many is a prediction. A state's shares are of its weight inside VASP's PAW spheres, and another division would give other shares.", "zero_of_the_shifts": "The blank only adds HfO₂ to HfO₂, which should shift nothing, yet its vacuum step lies 0.26 ± 0.05 V from that of the stack with no layer, for an unknown cause. So the zero of these shifts is unsure by about that much, and those from the blank were mostly more negative than the measured ones.", "threshold_shift_of_all_cells_V": {"mean": -0.373, "standard_error": 0.072, "cells": 128, "mean_from_the_stack_with_no_layer": -0.108}, "r2SCAN": {"vacuum_step_hafnia_less_silica_eV": -0.578, "slab_gap_eV": 3.833, "highest_filled_state_shares": {"O": 0.93, "Si": 0.0, "Hf": 0.06, "Lu": 0.0, "Gd": 0.0}, "lowest_empty_state_shares": {"O": 0.24, "Si": 0.05, "Hf": 0.62, "Lu": 0.04, "Gd": 0.05}, "threshold_shift_V": -0.513, "largest_force_left_eV_per_angstrom": 0.147, "dopants": {"Gd": {"effective_coordination_number": 5.9, "oxygen_bond_angstrom": 2.363, "share_of_its_oxygens_on_Si": 0.36, "share_of_its_oxygens_on_Hf": 0.45}, "Lu": {"effective_coordination_number": 5.81, "oxygen_bond_angstrom": 2.21, "share_of_its_oxygens_on_Si": 0.39, "share_of_its_oxygens_on_Hf": 0.61}}, "Si_O_Si_bridges": 41, "oxygens_on_one_Si": 13, "O_O_bonds": 0}, "structure_from_the_learned_potentials": {"cell_angstrom": [10.5, 10.5, 29.0], "elements": "O O O Si O O Si Si O O O O O O Si O O Si Si O O O Si O O Si Si Si Si O O O Si Si O O O O O O O O O Si O Si O O O O O O Si Si Si O Si O Si O Si O O Si O Si Si O O O O O O O Hf Hf O O O Hf O O O Hf O Hf Hf O O O O Hf O Hf O O Hf O Hf O Hf O O Hf O Hf O O O O O O Hf O O O O Hf Hf Hf O O O O O Hf O Hf O O O Hf Hf Hf O O Hf O Hf O O O O O Lu O O Lu O Lu Lu O O O O O O Lu Gd O Gd Lu O O", "tags": "01010100010011000111100111110000001010000111001100110011100000001111001121211112211112222111111121111222212212222111221122211112121121122122112111111111111111111111", "positions_angstrom": [[1.491, 1.993, 8.82], [4.643, 7.094, 13.168], [9.067, 2.102, 5.315], [3.623, 0.002, 13.268], [9.126, 8.83, 7.472], [9.954, 6.615, 14.639], [10.117, 4.784, 8.196], [3.852, 3.66, 6.484], [1.049, 8.034, 7.539], [5.465, 8.668, 9.908], [8.272, 7.332, 5.472], [5.706, 0.946, 8.042], [7.231, 2.181, 9.714], [0.379, 10.129, 9.017], [5.2, 6.271, 7.098], [8.322, 10.027, 5.277], [3.523, 3.583, 8.044], [0.622, 0.976, 9.877], [3.348, 7.555, 12.229], [2.142, 6.61, 12.663], [7.749, 7.904, 11.088], [2.605, 4.09, 5.571], [10.39, 8.672, 8.475], [1.517, 0.933, 11.179], [9.562, 6.097, 11.747], [8.335, 2.247, 10.915], [6.698, 9.128, 10.854], [9.913, 4.601, 11.292], [1.323, 4.971, 5.946], [8.034, 4.657, 5.668], [4.728, 7.453, 6.092], [4.507, 6.543, 8.546], [7.152, 0.854, 8.793], [3.943, 8.838, 6.388], [3.288, 7.581, 10.563], [4.949, 4.838, 6.394], [10.442, 4.666, 9.748], [9.481, 3.463, 7.492], [6.614, 1.457, 5.596], [8.233, 0.871, 7.574], [0.058, 4.29, 5.206], [7.45, 10.156, 9.829], [1.924, 0.299, 16.191], [4.159, 7.97, 9.259], [1.112, 4.947, 7.574], [1.286, 8.006, 5.926], [9.708, 1.676, 10.243], [2.834, 3.614, 10.597], [4.82, 10.1, 5.961], [6.773, 6.34, 7.359], [8.523, 3.82, 11.246], [10.069, 7.815, 9.811], [9.26, 3.594, 5.875], [5.319, 1.043, 6.451], [2.512, 3.151, 9.162], [0.543, 9.032, 14.755], [1.016, 0.096, 14.86], [9.29, 6.03, 7.557], [9.034, 8.709, 5.848], [0.013, 8.662, 5.198], [8.076, 6.075, 6.475], [2.578, 8.879, 5.538], [1.52, 6.485, 5.449], [8.101, 0.973, 5.951], [6.284, 9.69, 12.328], [9.752, 8.212, 14.098], [9.334, 7.609, 11.241], [9.956, 8.44, 12.489], [3.565, 8.89, 7.967], [4.25, 2.17, 6.055], [10.265, 1.059, 14.638], [4.217, 1.377, 12.606], [6.732, 5.44, 23.095], [2.183, 4.015, 19.812], [4.02, 5.677, 23.195], [9.188, 5.242, 16.001], [10.267, 1.34, 17.421], [0.038, 8.801, 17.644], [7.962, 10.197, 18.664], [4.136, 1.774, 23.235], [8.044, 0.325, 23.237], [4.984, 1.706, 17.165], [7.647, 2.028, 17.635], [6.377, 6.882, 17.498], [2.86, 7.048, 20.342], [6.801, 7.367, 22.409], [1.238, 3.633, 21.626], [5.098, 7.39, 23.628], [10.318, 3.557, 23.214], [4.963, 5.284, 17.453], [2.702, 3.76, 14.194], [8.905, 1.788, 15.914], [0.276, 4.056, 15.924], [9.274, 8.742, 19.435], [7.996, 1.423, 20.948], [4.826, 3.527, 19.592], [9.394, 9.147, 23.03], [10.388, 7.196, 20.032], [3.873, 5.428, 19.396], [7.968, 7.322, 18.742], [1.136, 10.464, 18.082], [7.86, 8.125, 23.802], [8.147, 6.25, 21.264], [9.01, 5.177, 22.789], [5.527, 2.023, 21.802], [3.898, 1.954, 18.874], [2.55, 2.183, 22.153], [4.73, 5.464, 21.38], [10.37, 6.003, 17.519], [2.166, 5.089, 22.632], [2.814, 0.066, 23.394], [8.319, 9.08, 21.32], [6.222, 3.945, 21.647], [2.624, 8.793, 18.041], [0.012, 10.348, 19.81], [7.446, 4.19, 20.073], [10.093, 6.837, 23.275], [4.009, 9.004, 22.864], [3.934, 8.699, 19.559], [1.449, 7.318, 17.123], [4.467, 3.724, 23.709], [5.328, 0.084, 23.355], [7.855, 3.364, 22.693], [5.042, 0.07, 19.127], [2.359, 5.793, 18.037], [8.924, 5.55, 19.495], [2.651, 2.817, 17.401], [9.221, 1.869, 22.572], [5.129, 7.169, 19.092], [0.042, 0.419, 23.182], [6.228, 6.504, 15.464], [6.458, 0.171, 17.499], [6.664, 0.184, 21.729], [1.149, 4.154, 17.892], [9.959, 3.783, 18.852], [2.713, 7.417, 23.09], [1.523, 0.287, 21.661], [2.328, 6.542, 15.51], [1.13, 6.894, 21.883], [5.634, 8.838, 21.462], [0.127, 1.985, 21.075], [10.32, 5.072, 21.197], [0.672, 8.863, 21.998], [3.139, 9.594, 21.14], [3.476, 2.151, 15.524], [8.158, 3.577, 15.438], [8.292, 8.609, 14.541], [6.304, 1.132, 13.466], [7.864, 1.581, 12.275], [1.218, 5.343, 13.957], [2.216, 2.556, 12.315], [3.189, 9.165, 12.542], [6.073, 8.815, 16.797], [7.257, 0.7, 15.441], [2.196, 0.687, 13.83], [2.321, 0.88, 19.5], [5.186, 3.419, 15.128], [9.122, 1.766, 19.238], [4.325, 5.482, 14.936], [4.658, 10.304, 14.518], [6.162, 8.449, 14.42], [6.324, 3.605, 16.946], [0.492, 3.981, 12.321], [7.772, 5.247, 17.463]]}, "structure_after_r2SCAN": {"cell_angstrom": [10.5, 10.5, 29.0], "elements": "O O O Si O O Si Si O O O O O O Si O O Si Si O O O Si O O Si Si Si Si O O O Si Si O O O O O O O O O Si O Si O O O O O O Si Si Si O Si O Si O Si O O Si O Si Si O O O O O O O Hf Hf O O O Hf O O O Hf O Hf Hf O O O O Hf O Hf O O Hf O Hf O Hf O O Hf O Hf O O O O O O Hf O O O O Hf Hf Hf O O O O O Hf O Hf O O O Hf Hf Hf O O Hf O Hf O O O O O Lu O O Lu O Lu Lu O O O O O O Lu Gd O Gd Lu O O", "tags": "01010100010011000111100111110000001010000111001100110011100000001111001121211112211112222111111121111222212212222111221122211112121121122122112111111111111111111111", "positions_angstrom": [[1.491, 1.993, 8.82], [4.574, 7.136, 12.997], [9.067, 2.102, 5.315], [3.464, 0.034, 13.078], [9.126, 8.83, 7.472], [9.892, 6.62, 14.53], [10.117, 4.784, 8.196], [3.852, 3.66, 6.484], [1.049, 8.034, 7.539], [5.434, 8.646, 9.887], [8.272, 7.332, 5.472], [5.706, 0.946, 8.042], [7.181, 2.18, 9.708], [0.339, 10.147, 8.992], [5.2, 6.271, 7.098], [8.322, 10.027, 5.277], [3.523, 3.583, 8.044], [0.553, 0.994, 9.854], [3.233, 7.543, 12.13], [2.092, 6.507, 12.538], [7.687, 7.942, 11.124], [2.605, 4.09, 5.571], [10.39, 8.672, 8.475], [1.44, 0.936, 11.151], [9.476, 6.112, 11.719], [8.253, 2.267, 10.934], [6.637, 9.163, 10.834], [9.82, 4.619, 11.259], [1.323, 4.971, 5.946], [8.034, 4.657, 5.668], [4.728, 7.453, 6.092], [4.507, 6.543, 8.546], [7.152, 0.854, 8.793], [3.943, 8.838, 6.388], [3.179, 7.618, 10.478], [4.949, 4.838, 6.394], [10.409, 4.678, 9.743], [9.481, 3.463, 7.492], [6.614, 1.457, 5.596], [8.233, 0.871, 7.574], [0.058, 4.29, 5.206], [7.439, 10.136, 9.794], [1.75, 0.386, 16.034], [4.131, 7.969, 9.238], [1.112, 4.947, 7.574], [1.286, 8.006, 5.926], [9.635, 1.69, 10.251], [2.758, 3.68, 10.577], [4.82, 10.1, 5.961], [6.773, 6.34, 7.359], [8.422, 3.86, 11.182], [10.015, 7.813, 9.788], [9.26, 3.594, 5.875], [5.319, 1.043, 6.451], [2.495, 3.167, 9.15], [0.525, 8.999, 14.678], [0.888, 0.104, 14.689], [9.29, 6.03, 7.557], [9.034, 8.709, 5.848], [0.013, 8.662, 5.198], [8.076, 6.075, 6.475], [2.578, 8.879, 5.538], [1.52, 6.485, 5.449], [8.101, 0.973, 5.951], [6.156, 9.804, 12.235], [9.704, 8.216, 14.024], [9.272, 7.631, 11.213], [9.935, 8.468, 12.426], [3.565, 8.89, 7.967], [4.25, 2.17, 6.055], [10.078, 0.96, 14.396], [4.034, 1.37, 12.33], [6.344, 5.349, 22.732], [1.836, 3.978, 19.506], [3.632, 5.586, 22.832], [8.952, 5.178, 15.739], [9.965, 1.179, 17.129], [-0.257, 8.703, 17.378], [7.689, 10.096, 18.351], [3.749, 1.684, 22.871], [7.656, 0.235, 22.874], [4.742, 1.692, 16.938], [7.381, 1.915, 17.337], [6.132, 6.785, 17.178], [2.569, 6.983, 19.997], [6.414, 7.277, 22.046], [0.85, 3.542, 21.263], [4.71, 7.299, 23.265], [9.93, 3.466, 22.851], [4.739, 5.168, 16.984], [2.602, 3.728, 14.058], [8.648, 1.616, 15.631], [0.115, 4.081, 15.617], [8.966, 8.635, 19.119], [7.622, 1.319, 20.584], [4.499, 3.494, 19.299], [9.006, 9.057, 22.667], [10.066, 7.09, 19.721], [3.56, 5.36, 19.047], [7.686, 7.224, 18.404], [0.852, 10.348, 17.826], [7.473, 8.035, 23.438], [7.759, 6.159, 20.901], [8.622, 5.086, 22.426], [5.139, 1.933, 21.438], [3.611, 1.893, 18.621], [2.163, 2.093, 21.79], [4.342, 5.373, 21.017], [10.085, 5.92, 17.259], [1.778, 4.999, 22.269], [2.427, -0.025, 23.031], [7.931, 8.99, 20.957], [5.834, 3.855, 21.284], [2.322, 8.719, 17.743], [-0.29, 10.248, 19.518], [7.094, 4.096, 19.719], [9.705, 6.746, 22.912], [3.622, 8.913, 22.501], [3.641, 8.584, 19.262], [1.17, 7.254, 16.816], [4.079, 3.634, 23.346], [4.94, -0.006, 22.992], [7.467, 3.273, 22.33], [4.757, 0.015, 18.869], [2.064, 5.734, 17.729], [8.583, 5.421, 19.167], [2.432, 2.816, 17.157], [8.834, 1.778, 22.208], [4.801, 7.038, 18.715], [-0.346, 0.329, 22.819], [6.221, 6.472, 15.158], [6.169, 0.102, 17.26], [6.276, 0.093, 21.366], [0.869, 4.093, 17.617], [9.638, 3.663, 18.484], [2.325, 7.327, 22.727], [1.136, 0.197, 21.298], [2.23, 6.51, 15.294], [0.742, 6.804, 21.52], [5.247, 8.748, 21.098], [-0.263, 1.911, 20.719], [9.921, 4.957, 20.837], [0.284, 8.773, 21.634], [2.748, 9.501, 20.776], [3.285, 2.072, 15.352], [8.007, 3.447, 15.194], [8.268, 8.647, 14.496], [6.007, 1.426, 13.414], [7.707, 1.67, 12.299], [1.113, 5.306, 13.874], [2.103, 2.584, 12.232], [3.006, 9.138, 12.491], [5.788, 8.741, 16.568], [6.989, 0.553, 15.195], [2.056, 0.738, 13.682], [1.995, 0.857, 19.184], [5.154, 3.145, 14.707], [8.832, 1.645, 18.932], [4.238, 5.448, 14.628], [4.463, 10.473, 14.371], [6.116, 8.581, 14.244], [6.143, 3.487, 16.617], [0.374, 3.954, 12.274], [7.52, 5.125, 17.166]]}, "run_times": ["melt and quench of 2 cells with the learned potential PET-MAD, 64 runs (164 atoms): 4,223 to 5,994 s each on 4 vCPUs (AMD EPYC).", "r²SCAN relaxation in VASP, 128 runs (164 atoms): 2,207 to 19,687 s each on 16 vCPUs (AMD EPYC, Intel Xeon).", "HSE06 single point in VASP, 4 runs (164 atoms): 1,446 to 2,193 s each on 16 vCPUs (AMD EPYC)."]}